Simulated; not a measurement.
{"formula": "Sr2CoO4", "space_group": "Cmce", "property": "band gap and magnetic moments under pressure", "method": {"name": "r²SCAN+U (U = 2.3 eV on Co), from cells of slightly less and more volume with the shape and atoms relaxed, at 0 K", "program": "dft", "known_error": "In our tests of r²SCAN on nine mostly stiff crystals without moments, the gap's dE/d ln V was on average 1.0 eV from the measured one and its dE/dP 7 meV per GPa, though a soft crystal's error per GPa can be many times that, and those tests say nothing of a magnet's slopes."}, "notes": ["The remaining notes are on the crystal's structure and ground state.", "In our tests on oxides, the gap in r²SCAN with a U missed measured ones by 0.5 eV on average, and was about as often too wide as too narrow.", "r²SCAN+U can choose the wrong magnetic order, or give one to a crystal that really has none."], "caution": "The crystal's structure or ground state is in some doubt; see the notes after the results.", "values": {"gap_slope_with_pressure_meV_per_GPa": -45.5, "gap_slope_with_log_volume_eV": 5.31, "least_direct_gap_slope_with_log_volume_eV": 1.04, "log_moment_slope_with_log_volume": 0.28, "hydrostatic_bulk_modulus_GPa": 117}, "structure": {"cell": {"a": 12.538, "b": 5.415, "c": 5.415}, "sites": [["Sr", "8d", 0.3552, 0, 0], ["Co", "4a", 0, 0, 0], ["O", "8d", 0.1585, 0, 0], ["O", "8f", 0, 0.2301, 0.2301]], "relaxed_in": "r²SCAN+U (U = 2.3 eV on Co)", "starting_structure": "a calculated one from the Alexandria database"}, "ground_state": {"method": "r²SCAN+U", "program": "dft", "energy_above_hull_meV_per_atom": 0, "band_gap_eV": 0.78, "magnetic_order": "ferromagnetic", "kind_of_order_is_decided_in_this_method": false}, "notes_on_the_results": {"notes": ["With 2% less and more volume (steps of 0.02 in ln V), and the shape and atoms relaxed, in the same magnetic order, the pressure changes by +2.45 and −2.22 GPa, which is a bulk modulus of 117 GPa. Each 1% of volume changes a by 0.28%, b by 0.36% and c by 0.36%.", "The r²SCAN+U gap changes by −109 meV when squeezed and by +103 meV when stretched, so dE/d ln V is 5.31 eV and dE/dP is −45.5 meV per GPa.", "The least direct gap changes by −22 meV when squeezed and by +19 meV when stretched, so its dE/d ln V is 1.04 eV and its dE/dP is −8.9 meV per GPa.", "The integral of the spin density's size, which is 0.47 μB per atom, changes by −0.56% when squeezed and by +0.55% when stretched, so d ln m/d ln V is 0.28. The net moment doesn't change.", "The remaining notes are on the crystal's structure and ground state.", "The crystal's relaxation began in space group C2/m with 28 atoms in the primitive cell, and ended within 0.03 Å of the higher symmetry of space group Cmce.", "The magnetic order is undecided, since the lowest states are too close to rank with confidence."]}, "run_times": {"this_property": ["r²SCAN+U relaxation in a fixed cell, 6 runs (28 atoms, 135 k-points, spin-polarised): from 48 s (1 step) to 2.7 min (5 steps) on 16 vCPUs (Intel Xeon), summing to 9.1 min.", "r²SCAN+U single point, 3 runs (14 atoms, 200 k-points, spin-polarised): 14 to 16 s each on 16 vCPUs (Intel Xeon), summing to 44 s.", "r²SCAN+U single point with band energies, 3 runs (14 atoms, 200 k-points, bands at 49 k-points, spin-polarised): 16 to 30 s each on 16 vCPUs (Intel Xeon), summing to 63 s.", "Together these used 2.9 vCPU-hours."]}}